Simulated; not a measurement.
{"formula": "CsNaZnTe2", "space_group": "C2/c", "property": "orbital make-up of the electronic states", "method": {"name": "r²SCAN+rVV10, with Löwdin's projections of the states", "program": "our DFT code", "known_error": "In our tests on 61 crystals, our DFT code and VASP agreed within 0.05 eV on a centre and 1 point on a share nine times in ten, but another choice of orbitals often changes a share by 10 to 60% of itself, and typically moves a centre by 0.1 eV, or by 0.3 for an early metal's d and 0.7 for a metal's p."}, "notes": ["Our DFT code projects the states on free atoms' orbitals, made orthogonal by Löwdin's method, and our own script averages over energy, so counts and shares are approximate.", "A shell's centre is the mean energy of the middle 80% of its filled states, over all its element's atoms, and its marks are the means around their 10% and 90% points. Its count includes its share of the bonds, so a formally empty shell has one too.", "In our tests against measurement (in arXiv:1505.05245 and arXiv:2007.11150), r²SCAN put the d states of Zn and Cd 1.6 to 3.2 eV too high.", "Energies are from the valence-band top, and states are counted down to −17 eV. A shell may have gaps between its marks, so its centre is a mean and needn't be a level. Weight in a distant band can pull a mark far out, and the centre too.", "The shares of the highest filled and the lowest empty state are means over any states that are degenerate with them. Those within 0.3 eV can differ, since a flatter band nearby can outweigh that state.", "The empty d shell of Cs isn't projected on, so the other atoms' shares take in part of that weight.", "These states are calculated without spin–orbit coupling, which would split Cs 5p and Te 5p.", "The remaining notes are on the crystal's structure and ground state.", "The gap in r²SCAN+rVV10 is typically 20 to 30% too narrow, by our tests.", "With spin–orbit coupling a gap in r²SCAN+rVV10 is usually too narrow, so it needn't be nearer the real one than the gap without."], "caution": "Some of these results are doubtful; see the notes after them.", "structure": {"cell": {"a": 8.818, "b": 13.281, "c": 7.204, "beta": 121.72}, "sites": [["Cs", "4e", 0, 0.1232, 0.25], ["Na", "4e", 0, 0.7556, 0.25], ["Zn", "4e", 0, 0.5007, 0.25], ["Te", "8f", 0.1835, 0.3918, 0.1237]], "relaxed_in": "r²SCAN+rVV10", "starting_structure": "a calculated one, made by putting other elements into a structure from the Materials Project or the Crystallography Open Database and relaxing it with the learned potential PET-OMat"}, "values": {"filled_shells": {"Cs 5p": {"electrons_per_atom": 6.0, "centre_eV": -8.65, "lower_mark_eV": -8.7, "upper_mark_eV": -8.6}, "Zn 3d": {"electrons_per_atom": 10.0, "centre_eV": -6.47, "lower_mark_eV": -6.6, "upper_mark_eV": -6.4}, "Te 5s": {"electrons_per_atom": 1.8, "centre_eV": -10.23, "lower_mark_eV": -10.7, "upper_mark_eV": -8.1}, "Te 5p": {"electrons_per_atom": 5.2, "centre_eV": -1.45, "lower_mark_eV": -3.5, "upper_mark_eV": -0.4}}, "shares_within_0.3_eV_of_the_valence_band_top_percent": {"Te 5p": 95, "Zn 3d": 2, "the rest": 3}, "shares_within_0.3_eV_of_the_conduction_band_bottom_percent": {"Te 5p": 20, "Te 5s": 3, "the rest": 77}, "shares_of_the_highest_filled_state_percent": {"Te 5p": 96, "Zn 3d": 2, "the rest": 2}, "shares_of_the_lowest_empty_state_percent": {"Te 5s": 30, "Te 5p": 3, "the rest": 67}}, "ground_state": {"method": "r²SCAN+rVV10", "program": "our DFT code", "energy_above_hull_meV_per_atom": 24, "magnetic_order": "none"}, "notes_on_the_results": {"notes": ["The highest energy at which Cs 5p holds most of the states is −8.52 eV, and the next band begins 1.90 eV above that.", "The rest of the states lies in shells that aren't named, such as most elements' outer s, or in no orbital, as between the atoms. At the conduction-band bottom it is so large that the named shells are a poor description. Most metals' empty p shells aren't projected on, so their neighbours' counts and shares take in part of that weight."]}, "run_times": {"this_property": ["Our DFT code, r²SCAN+rVV10 single point with density of states (10 atoms, 4×4×4 k-mesh, 9×9×9 k-mesh for the density of states): 48 s on 16 vCPUs (Intel Xeon)."]}}